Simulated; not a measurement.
{"formula": "Pd2AuF6", "space_group": "C2/m", "property": "dielectric response", "method": {"name": "r²SCAN+rVV10 finite displacements for the vibrations and the Born charges, by forces and Berry phases, and HSE06 perturbation theory for the electronic permittivity, at 0 K, in its magnetic order", "program": "dft", "known_error": "In our tests of this method on magnetic insulators in which HSE06 gave a value, most of them with a U, the electronic permittivity was typically 5% from the measured one (12 crystals, whose mean errors reached 10%), and the static one typically 7% (15, many measured at room temperature, whose mean errors reached 21%), but no tested crystal was made of layers or chains or had a moment on a 4d or 5d metal."}, "notes": ["Perturbation theory here doesn't take r²SCAN with spin, so the electronic permittivity is HSE06's, on the same structure.", "The indices and the reflectance, at normal incidence, hold well below the gap and above the vibrations, and the polarisability is by Clausius and Mossotti's relation. A single permittivity is a mean over directions, and the single index and the reflectance follow from the mean electronic permittivity. The principal indices are listed lowest first, and the birefringence is their spread.", "Tensors have x along a and y in the plane of a and b, and a Born tensor is that of the atom at its site's listed position, with a row for each direction of the field. An element's sites are numbered in the structure's order.", "The listed frequencies are harmonic, at Γ and transverse, with each degenerate set given once. Stability away from Γ wasn't calculated.", "The values leave out spin–orbit coupling.", "The remaining notes are on the crystal's structure and ground state.", "Without a U, the gap in r²SCAN+rVV10 of a compound with moments on an open d shell can be several times too narrow.", "r²SCAN+rVV10 can choose the wrong magnetic order, or give one to a crystal that really has none."], "caution": "Some of these results are doubtful; see the notes after them.", "values": {"static_permittivity": 4.8, "electronic_permittivity": 3.46, "ionic_permittivity": 1.35, "refractive_index": 1.86, "principal_refractive_indices": [1.638, 1.899, 2.02], "birefringence": 0.382, "reflectance_below_the_gap": 0.09, "electronic_polarisability_Å3_per_formula_unit": 14.8, "static_permittivity_tensor": [[5.32, 0, 0.87], [0, 4.74, 0], [0.87, 0, 4.34]], "electronic_permittivity_tensor": [[3.62, 0, 0.66], [0, 3.61, 0], [0.66, 0, 3.14]], "born_charges_e": [{"site": "Pd", "mean": 1.79, "tensor": [[2.32, 0.02, 0.44], [0.99, 1.85, -0.98], [0.46, -0.76, 1.19]]}, {"site": "Au", "mean": 2.31, "tensor": [[2.71, 0, 1.02], [0, 2.33, 0], [0.85, 0, 1.89]]}, {"site": "F1", "mean": -0.97, "tensor": [[-0.28, 0, 0.07], [0, -1.92, 0], [0.32, 0, -0.72]]}, {"site": "F2", "mean": -0.99, "tensor": [[-1.69, -0.48, -0.51], [-0.73, -0.55, -0.31], [-0.6, -0.26, -0.71]]}], "infrared_active_frequencies_cm-1": [74, 97, 107, 121, 160, 179, 196, 217, 255, 361, 374, 439, 517, 530, 539], "permittivity_that_each_adds": [0.15, 0.03, 0.01, 0.09, 0.03, 0.16, 0.0, 0.02, 0.02, 0.03, 0.03, 0.05, 0.45, 0.21, 0.07], "other_optical_frequencies_cm-1": [63, 77, 169, 224, 288, 309, 415, 484, 494], "highest_polar_longitudinal_frequency_cm-1": 598}, "structure": {"cell": {"a": 12.371, "b": 6.84, "c": 3.285, "beta": 97.75}, "sites": [["Pd", "4e", 0.25, 0.25, 0], ["Au", "2c", 0, 0, 0.5], ["F", "4i", 0.2397, 0, 0.3027], ["F", "8j", 0.0939, 0.2313, 0.7862]], "relaxed_in": "r²SCAN+rVV10", "starting_structure": "a calculated one from the Alexandria database"}, "ground_state": {"method": "r²SCAN+rVV10", "program": "dft", "energy_above_hull_meV_per_atom": 150, "magnetic_order": "antiferromagnetic"}, "notes_on_the_results": {"notes": ["Light that passes straight through the layers has indices of 1.899 and 2.015, which differ by 0.116.", "For a field straight across the layers the static permittivity is 3.83. Of the 1.35 that the ions add to the mean permittivity, 0.45 comes from the vibration at 517 cm⁻¹ (kinetic energy 79% F and 20% Pd), 0.21 from that at 530 cm⁻¹ (81% F and 19% Pd) and 0.16 from that at 179 cm⁻¹ (71% F and 26% Pd). The lowest vibration that adds 0.1 or more is at 74 cm⁻¹ (60% Au and 31% Pd), and adds 0.15. The polar vibrations' mean frequency, weighted by what each adds and taken over inverse squares, is 168 cm⁻¹.", "The lowest optical vibration's kinetic energy is 100% F, and the highest one's 81% F and 18% Pd.", "Where the gap without exact exchange is narrow or closed, as it is here, HSE06's electronic permittivity can be far off.", "The structure's symmetry forbids piezoelectricity.", "For comparison, the crystal was relaxed again and calculated wholly in PBEsol, with a U of 2.5 eV on Au, without dispersion forces. Its volume there is 4.7% larger. Its gap on the k-mesh is then 0.30 eV. That gives a mean electronic permittivity of 6.72 and a static one of 7.82, with the lowest vibration at 66 cm⁻¹. That relaxation, and any run in PBEsol with phonons or Berry phases, count in this record's times, but not in its values."]}, "run_times": {"this_property": ["r²SCAN+rVV10 finite-difference Γ-point phonons with their ground state (18 atoms, 147 k-points, spin-polarised): 17 min on 16 vCPUs (Intel Xeon).", "r²SCAN+rVV10 single point with Berry-phase polarisation, 16 runs (18 atoms, 6×6×6 k-mesh, spin-polarised): 22 s to 2.4 min each on 16 vCPUs, summing to 24 min.", "HSE06 single point (18 atoms, 30 k-points, spin-polarised): 92 s on 16 vCPUs (Intel Xeon).", "HSE06 DFPT permittivity and Born charges with their ground state (18 atoms, 30 k-points, further k-points of its own for the field's response, spin-polarised): 20 min on 32 vCPUs (Intel Xeon).", "PBEsol+U single point, 4 runs (18 atoms, spin-polarised): from 11 s (24 k-points, light settings) to 27 s (48 k-points) on 4 vCPUs (Intel Xeon), summing to 71 s.", "PBEsol+U single point (18 atoms, 192 k-points, spin-polarised): 15 s on 16 vCPUs (Intel Xeon).", "PBEsol+U search for the lowest filling of the orbitals, 2 runs (18 atoms, spin-polarised, light settings): 14 s (12 k-points) and 16 s (15 k-points) on 4 vCPUs (Intel Xeon).", "PBEsol+U relaxation, 3 runs (18 atoms, spin-polarised): from 14 s (72 k-points, 2 steps) to 36 s (72 k-points, 12 steps) on 16 vCPUs (Intel Xeon), summing to 67 s.", "PBEsol+U single point with band energies, 3 runs (18 atoms, 135 k-points, spin-polarised): from 21 s (bands at 34 k-points) to 37 s (bands at 134 k-points) on 16 vCPUs (Intel Xeon), summing to 94 s.", "PBEsol+U DFPT Γ-point phonons, permittivity and Born charges with their ground state (18 atoms, 135 k-points, further k-points of its own for the field's response, spin-polarised): 5.9 min on 16 vCPUs (Intel Xeon).", "Together these used 24 vCPU-hours."]}}